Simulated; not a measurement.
{"formula": "Au(H5O2)(NO3)4·H2O", "space_group": "C2/c", "property": "band gap", "method": {"name": "HSE06, without phonons or spin–orbit coupling, but for the values that name the coupling", "program": "dft", "known_error": ""}, "notes": ["If this gap lies between the filled and the empty d levels of Au, excitations within that shell can absorb light far below it.", "The change that spin–orbit coupling makes to the gap is from HSE06 made self-consistent with it.", "Coordinates of k are in the reciprocal axes of the conventional cell."], "values": {"band_gap_eV": 3.89, "gap_type": "indirect", "valence_top_at": "Γ", "conduction_bottom_at": "zone-boundary point k = (1, 0, 0)", "least_direct_gap_eV": 3.93, "least_direct_gap_at": "Γ", "band_gap_with_spin_orbit_eV": 3.93, "least_direct_gap_with_spin_orbit_eV": 3.97}, "structure": {"cell": {"a": 11.919, "b": 8.364, "c": 12.102, "beta": 117.28}, "sites": [["Au", "4c", 0.25, 0.25, 0], ["N", "8f", 0.0465, 0.4697, 0.8975], ["N", "8f", 0.2192, 0.1986, 0.7561], ["H", "4a", 0, 0, 0], ["H", "8f", 0.0468, 0.087, 0.3873], ["H", "8f", 0.071, 0.2436, 0.2639], ["H", "8f", 0.1395, 0.114, 0.5335], ["O", "4e", 0, 0.1746, 0.25], ["O", "8f", 0.0638, 0.4935, 0.1668], ["O", "8f", 0.0678, 0.3119, 0.9033], ["O", "8f", 0.0807, 0.0387, 0.4719], ["O", "8f", 0.1341, 0.4395, 0.4535], ["O", "8f", 0.1472, 0.0991, 0.7589], ["O", "8f", 0.2165, 0.2076, 0.1455], ["O", "8f", 0.2424, 0.2253, 0.6687]], "relaxed_in": "r²SCAN+rVV10", "starting_structure": "a calculated one from the Materials Project"}, "ground_state": {"method": "r²SCAN+rVV10", "program": "dft", "energy_above_hull_meV_per_atom": 0, "band_gap_eV": 2.58, "band_gap_with_spin_orbit_eV": 2.59, "magnetic_order": "none"}, "run_times": {"this_property": ["HSE06 single point with band energies (54 atoms, 24 k-points, bands at 4 k-points): 55 s on 32 vCPUs (Intel Xeon).", "HSE06 single point with band energies (54 atoms, 9 k-points, bands at 1 k-point): 14 s on 16 vCPUs (AMD EPYC).", "HSE06+SOC single point with band energies (54 atoms, 9 k-points, bands at 1 k-point): 2.9 min on 32 vCPUs (Intel Xeon).", "Together these used 2.1 vCPU-hours."]}}